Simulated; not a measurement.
{"material": "Na(110) on TaN-ended Ta₂N(10−11) (ε-Fe₂N structure)", "family": "metal films on conducting carbides and nitrides", "design": {"metal": "Na(110)", "substrate": "Ta2N(10-11):TaN"}, "interface": "Na(110) on TaN-ended Ta₂N(10−11) (ε-Fe₂N structure)", "metal_structure": "bcc", "model": "A clean film on a clean face, at 0 K. It is strained to a common cell with at least six of its atoms to a layer, and never to a smaller one or a multiple of that, even where the two lattices match, so it usually meets the face at many different sites. The work of adhesion is the work to part them, or twice the metal's surface energy if that is less. The contact angle follows from it by the Young–Dupré equation.", "method": "r²SCAN+rVV10 with PAW at 450 eV, in the DFT code. The learned potential PET-MAD searched for the face's reconstruction and the film's placing, and DFT relaxed the lowest that it found, with the ceramic's lower half held and the film's outer layers rigid. There is no dipole correction. Each material's crystal and surface energy, and an insulator's band edges, were calculated once beforehand, and aren't among this design's timed runs.", "check_against_measurements": {"summary": "The work of adhesion was compared with published wetting, mostly read at second hand (Samsonov 1980, Xiao 1996, Nicholas 1998, Frage 2002, and others). Nearly all is of liquid drops, whose works were divided by 0.78, the median ratio of the liquids' measured tensions to the calculated surface energies. Only six pairs on these crystals were scored, too few for a verdict. Changes between Ag, Cu, Co and Ni on TiN were 0.89 J/m² off, against 1.68 for predicting none. The one change of substrate was 2.7 J/m² off, against a single doubtful angle for Co on ZrN, so the least change is supported only for a change of metal. On TiN and TiC, Ag, Cu, Co and Sn came out 0.5 to 1.2 J/m² too high. Pairs that reacted in the laboratory or were disputed were left out, though some are allowed here, such as Co on TiC. The angle was not scored, and the height is unchecked. Those six are all on the rock salt structure. Two that were found later, Cu on Mo₂C and Ag on Ti₂SnC, were missed by 0.1 and 0.2 J/m². The second was calculated to wet fully, so its value is just twice silver's surface energy. The other structures are unchecked, as are films of Sb, Bi and compounds.", "properties": {"work of adhesion": {"bar": "missed, with an error in a change of 1.30 J/m² where at most 0.45 was allowed, on 4 independent changes where 8 were needed", "least_change_taken_as_resolved": "1.5 J/m²"}}}, "known_limit": "The work to part is the strained film's, while the metal's surface energy is the unstrained one. The contact angle, the cap on the work of adhesion and any interface energy therefore mix the two, and may be biased where the strain changes the film's area by over 5%, as it does in this cell. The size of that bias wasn't calculated.", "warnings": ["This face's ending names its highest atoms, or an ionic crystal's highest cation, which needn't make up its whole outer plane."], "work_of_adhesion_J_per_m2": 0.53, "work_to_part_J_per_m2": 1.16, "work_to_part_before_sides_relax_J_per_m2": 1.26, "work_to_part_by_PET_MAD_J_per_m2": 0.97, "given_back_as_sides_relax_J_per_m2": {"film": 0.07, "ceramic": 0.03}, "contact_angle_degrees": 0, "metal_surface_energy_J_per_m2": 0.26, "ceramic_surface_energy_mean_of_both_faces_J_per_m2": 3.28, "first_layer_above_highest_ceramic_atom_angstrom": 2.12, "first_layer_to_nearest_ceramic_atom": {"Na–Ta": {"least_angstrom": 3.17, "mean_angstrom": 3.23, "film_atoms": 6, "film_atoms_near_the_least": 6, "near_means_within_angstrom": 0.35}, "Na–N": {"least_angstrom": 2.39, "mean_angstrom": 2.82, "film_atoms": 6, "film_atoms_near_the_least": 4, "near_means_within_angstrom": 0.35}}, "in_the_top_angstrom_of_a_cell_of_the_bare_face": "2 N and 2 Ta", "area_angstrom2": 70.9, "film_principal_strains": [-0.0063, -0.0506], "angle_as_laid_between_film_shortest_in_plane_bond_and_face_shortest_repeat_degrees": 0.0, "k_mesh": [4, 3, 1], "crystals": ["Ta₂N is indexed in P-31m, with a = 5.279 Å, c = 4.921 Å, as DFT relaxed it. It started from the Materials Project's entry mp-1079438, which PET-MAD relaxed first."], "structure_relaxed_by_PET_MAD": {"cell_angstrom": [[-5.286, 4.913, 0.0], [-9.147, -4.913, 0.0], [0.0, 0.0, 31.516]], "elements": ["Ta", "Ta", "Ta", "Ta", "Ta", "Ta", "N", "N", "Ta", "Ta", "N", "N", "Ta", "Ta", "N", "N", "Ta", "Ta", "Ta", "Ta", "Ta", "Ta", "Ta", "Ta", "N", "N", "Ta", "Ta", "N", "N", "Ta", "Ta", "N", "N", "Ta", "Ta", "Ta", "Ta", "Ta", "Ta", "Ta", "Ta", "N", "N", "Ta", "Ta", "N", "N", "Ta", "Ta", "N", "N", "Ta", "Ta", "Na", "Na", "Na", "Na", "Na", "Na", "Na", "Na", "Na", "Na", "Na", "Na", "Na", "Na", "Na", "Na", "Na", "Na", "Na", "Na", "Na", "Na", "Na", "Na"], "positions_angstrom": [[-9.356, -3.283, 5.5], [-7.426, 1.63, 5.5], [-2.83, 2.124, 5.998], [-10.046, 2.124, 5.998], [-5.138, 3.947, 6.497], [-7.069, -0.966, 6.497], [-12.227, -0.848, 6.634], [-5.01, -0.848, 6.634], [-10.133, -0.786, 6.986], [-2.916, -0.786, 6.986], [-8.636, -2.254, 7.172], [-6.705, 2.659, 7.172], [-5.253, 1.096, 7.468], [-7.184, -3.817, 7.468], [-3.11, 1.212, 7.834], [-10.327, 1.212, 7.834], [-10.11, -3.59, 8.128], [-8.179, 1.324, 8.128], [-12.45, -1.741, 8.697], [-5.233, -1.741, 8.697], [-8.184, -1.52, 9.16], [-6.253, 3.393, 9.16], [-3.309, 0.354, 9.782], [-10.526, 0.354, 9.782], [-1.171, 0.46, 10.05], [-8.388, 0.46, 10.05], [-6.244, 0.555, 10.315], [-8.169, -4.349, 10.326], [-11.972, -0.944, 10.645], [-4.764, -0.953, 10.638], [-10.525, -2.493, 10.981], [-8.6, 2.419, 10.987], [-8.388, -2.422, 11.192], [-6.453, 2.494, 11.161], [-4.324, 2.643, 11.408], [-6.265, -2.277, 11.427], [-8.521, -0.457, 11.979], [-1.296, -0.454, 11.966], [-11.607, -0.162, 12.62], [-4.413, -0.154, 12.601], [-8.573, -3.282, 13.232], [-6.637, 1.632, 13.172], [-4.482, 1.768, 13.435], [-6.406, -3.154, 13.489], [-2.363, 1.751, 13.626], [-9.563, 1.74, 13.646], [-0.827, 0.27, 14.014], [-8.021, 0.276, 14.018], [-4.615, 3.683, 14.109], [-6.533, -1.218, 14.136], [-11.678, -1.265, 14.595], [-4.47, -1.247, 14.544], [-9.611, -1.064, 14.525], [-2.433, -1.028, 14.444], [-11.668, 0.824, 16.023], [-8.285, -1.555, 17.461], [-7.205, 1.467, 16.463], [-4.548, -0.922, 16.927], [-12.26, -2.348, 16.856], [-15.087, 0.398, 16.711], [-13.03, 0.434, 19.916], [-10.483, -2.051, 20.133], [-9.218, 1.257, 19.793], [-6.411, -1.154, 20.218], [-5.269, 2.076, 19.854], [-2.555, -0.378, 19.954], [-11.102, 0.867, 23.04], [-8.458, -1.59, 23.04], [-7.171, 1.686, 23.04], [-4.528, -0.771, 23.04], [-12.389, -2.408, 23.04], [-15.032, 0.048, 23.04], [-13.067, 0.458, 26.016], [-10.424, -1.999, 26.016], [-9.136, 1.276, 26.016], [-6.494, -1.18, 26.016], [-5.206, 2.095, 26.016], [-2.563, -0.361, 26.016]]}, "structure_relaxed_by_DFT": {"cell_angstrom": [[-5.286, 4.913, 0.0], [-9.147, -4.913, 0.0], [0.0, 0.0, 31.516]], "elements": ["Ta", "Ta", "Ta", "Ta", "Ta", "Ta", "N", "N", "Ta", "Ta", "N", "N", "Ta", "Ta", "N", "N", "Ta", "Ta", "Ta", "Ta", "Ta", "Ta", "Ta", "Ta", "N", "N", "Ta", "Ta", "N", "N", "Ta", "Ta", "N", "N", "Ta", "Ta", "Ta", "Ta", "Ta", "Ta", "Ta", "Ta", "N", "N", "Ta", "Ta", "N", "N", "Ta", "Ta", "N", "N", "Ta", "Ta", "Na", "Na", "Na", "Na", "Na", "Na", "Na", "Na", "Na", "Na", "Na", "Na", "Na", "Na", "Na", "Na", "Na", "Na", "Na", "Na", "Na", "Na", "Na", "Na"], "positions_angstrom": [[-9.356, -3.283, 5.5], [-7.426, 1.63, 5.5], [-2.83, 2.124, 5.998], [-10.046, 2.124, 5.998], [-5.138, 3.947, 6.497], [-7.069, -0.966, 6.497], [-12.227, -0.848, 6.634], [-5.01, -0.848, 6.634], [-10.133, -0.786, 6.986], [-2.916, -0.786, 6.986], [-8.636, -2.254, 7.172], [-6.705, 2.659, 7.172], [-5.253, 1.096, 7.468], [-7.184, -3.817, 7.468], [-3.11, 1.212, 7.834], [-10.327, 1.212, 7.834], [-10.11, -3.59, 8.128], [-8.179, 1.324, 8.128], [-12.45, -1.741, 8.697], [-5.233, -1.741, 8.697], [-8.184, -1.52, 9.16], [-6.253, 3.393, 9.16], [-3.309, 0.354, 9.782], [-10.526, 0.354, 9.782], [-1.171, 0.46, 10.05], [-8.388, 0.46, 10.05], [-6.243, 0.562, 10.299], [-8.169, -4.346, 10.307], [-11.98, -0.962, 10.624], [-4.768, -0.965, 10.62], [-10.524, -2.495, 10.952], [-8.598, 2.419, 10.948], [-8.397, -2.418, 11.172], [-6.466, 2.499, 11.155], [-4.331, 2.643, 11.405], [-6.264, -2.279, 11.418], [-8.557, -0.457, 11.965], [-1.338, -0.451, 11.96], [-11.636, -0.178, 12.594], [-4.434, -0.168, 12.577], [-8.589, -3.281, 13.183], [-6.656, 1.637, 13.145], [-4.522, 1.762, 13.414], [-6.449, -3.153, 13.446], [-2.401, 1.782, 13.582], [-9.604, 1.779, 13.587], [-0.849, 0.294, 13.987], [-8.054, 0.298, 13.986], [-4.672, 3.69, 14.102], [-6.587, -1.208, 14.115], [-11.718, -1.27, 14.589], [-4.509, -1.263, 14.543], [-9.667, -0.999, 14.475], [-2.483, -0.977, 14.431], [-11.747, 0.852, 15.981], [-8.283, -1.543, 17.361], [-7.153, 1.519, 16.458], [-4.594, -0.884, 16.906], [-12.256, -2.269, 16.838], [-15.129, 0.359, 16.71], [-13.019, 0.469, 19.817], [-10.47, -2.064, 20.053], [-9.265, 1.246, 19.621], [-6.444, -1.106, 20.152], [-5.26, 2.104, 19.771], [-2.572, -0.379, 19.824], [-11.106, 0.866, 22.936], [-8.463, -1.591, 22.936], [-7.176, 1.684, 22.936], [-4.532, -0.772, 22.936], [-12.393, -2.41, 22.936], [-15.036, 0.047, 22.936], [-13.071, 0.456, 25.912], [-10.428, -2.001, 25.912], [-9.14, 1.275, 25.912], [-6.498, -1.182, 25.912], [-5.21, 2.094, 25.912], [-2.568, -0.363, 25.912]]}, "work_of_adhesion_is_capped": "The calculated work to part is larger than the metal's own work of cohesion, so the work of adhesion is the latter. The work to part is the interface's, and a margin of under about 0.1 J/m² doesn't settle which would break first.", "run_times": ["search of a film's placings with PET-MAD (78 atoms): 80 s on 16 vCPUs (AMD EPYC).", "r²SCAN+rVV10 relaxation of a slab, 5 runs (24 to 78 atoms): 44 to 294 s each on 16 vCPUs (AMD EPYC, Intel Xeon)."]}